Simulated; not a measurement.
{"formula": "Lu2O3", "space_group": "Ia-3", "property": "point defect", "of": {"defect": "Cl on O's site"}, "method": {"name": "HSE06 supercell at one k-point, with the atoms relaxed from where r²SCAN left them after a search in PBEsol, and corrected for its size", "program": "VASP 6.6.1, with our DFT code for the band gap and the permittivities, and pydefect 0.10.1 for the correction", "known_error": "Twenty donors' levels were 0.13 eV from measured ones on average, but the eight deeper than 0.1 eV were 0.3 off and the worst 1.2; those tests had no relaxation in the hybrid."}, "notes": ["Only the nearest neighbours are listed, so longer bonds may be left out.", "The remaining notes are on the crystal's structure and ground state.", "The gap in r²SCAN is typically 20 to 30% too narrow, by our tests."], "caution": "Some of these results are doubtful; see the notes after them.", "structure": {"cell": {"a": 10.359}, "sites": [["Lu", "8a", 0, 0, 0], ["Lu", "24d", 0.2831, 0, 0.25], ["O", "48e", 0.0975, 0.1417, 0.6299]], "relaxed_in": "r²SCAN", "starting_structure": "a calculated one from the Materials Project"}, "values": {"host_band_gap_eV": 5.36, "stable_charges": [1, 0, -1], "transition_levels": [{"charges": "+1/0", "above_valence_band_eV": 4.86, "below_conduction_band_eV": 0.5}, {"charges": "0/-1", "above_valence_band_eV": 5.28, "below_conduction_band_eV": 0.07}], "capture_of_a_carrier": {"charge_before": 0, "captures": "hole", "zero_phonon_line_eV": 4.86, "relaxation_energy_eV": 1.23, "mean_phonon_energy_meV": 49, "huang_rhys_factor": 25.2, "classical_barrier_to_nonradiative_capture_eV": 2.68, "emission_peak_if_radiative_eV": 3.63, "emission_width_at_300_K_eV": 0.67}}, "ground_state": {"method": "r²SCAN", "program": "our DFT code", "energy_above_hull_meV_per_atom": 0, "magnetic_order": "none"}, "notes_on_the_results": {"notes": ["Charges from +1 to −1 were calculated, in a supercell of 80 atoms whose images lie 10.4 Å apart. There, at one mean-value k-point, away from Γ, VASP relaxed 15 defect structures with PBEsol, and then, with r²SCAN, the best at each charge that the defect held. A relaxation stops, often at its first step in the second functional, once it is predicted to gain under 4 meV more in the first or 8 meV in the second, and that gain is counted. One that runs out of steps may have up to 50 meV left. The size correction (after Kumagai and Oba) uses a static permittivity of 12.6.", "VASP then relaxed the perfect cell and four of the defect's structures in HSE06, on the same lattice. The perfect cell's atoms hardly moved. The valence-band top is the perfect cell's highest level, moved by r²SCAN's step from its k-point to the true top, and the gap of 5.4 eV is HSE06's by our DFT code.", "With r²SCAN, VASP also ran the states that are stable or nearly so in a larger supercell, of 160 atoms whose images lie 14.6 Å apart, but not every run there finished and came to rest. So they all keep the first cell's energies.", "As the Fermi level rises through the gap, the defect's charge goes from +1 to 0, then −1. (+1/0) lies 4.86 eV above the valence-band top and 0.50 eV below the conduction-band bottom. (0/−1) lies 5.28 eV above the valence-band top and 0.07 eV below the conduction-band bottom.", "Counting from the valence-band top, the study from r²SCAN's energies, in the same gap, has (+1/0) at 4.74 eV; (0/−1) unsettled at 5.27 eV. That study's energy at a charge of 0 isn't plain r²SCAN's, whose self-interaction tends to spread a carrier. The trapped electron's energy is taken from its orbital, as calculated in the same structure without that carrier. Not all of that study's levels are settled.", "At a charge of +1, it has 4 Lu at 2.46 to 2.69 Å and 3 O at 2.78 to 2.99 Å, where O had 4 Lu at 2.19 to 2.29 Å and 2 O at 2.87 Å, and lies 0.3 Å off the site. At a charge of 0, with one unpaired electron and 49% of the atoms' spin on two Lu, it has 4 Lu at 2.46 to 2.68 Å and 4 O at 2.80 to 3.00 Å, where O had 4 Lu at 2.19 to 2.29 Å and 3 O at 2.87 Å, and lies 0.3 Å off the site. At a charge of −1, it has 4 Lu at 2.47 to 2.67 Å and 5 O at 2.82 to 3.01 Å, where O had 4 Lu at 2.19 to 2.29 Å and 3 O at 2.87 Å, and lies 0.3 Å off the site.", "The defect's own relaxation in HSE06 gained 0.00 eV at +1, 0.00 eV at 0 and 0.01 eV at −1. With self-interaction taken out, the study in r²SCAN traps an electron 0.62 eV from the conduction-band bottom, at a charge of 0. Methods can differ by half an eV or more on such a carrier, even on one structure.", "At a charge of 0 the defect can capture a hole from the valence-band top, which frees 4.86 eV. The atoms then move, by 3.9 amu^½ Å in mass-weighted distance, and give 1.23 eV to phonons, so the emission peaks at 3.63 eV. Of that relaxation, 0.22 eV is the correction for the cell's size, mostly for the ions' polarisation beyond it. The motion and its forces are only those within the cell. By the forces that set off that motion, the phonons' mean energy is 49 meV, and so the Huang–Rhys factor is 25. That makes the band 0.58 eV wide at half its height in the cold, and 0.67 eV at 300 K. The two states' parabolas cross 2.7 eV up, which is the classical barrier to capture without light. Any error in HSE06's gap passes into these energies. Stiff modes rule the phonons' mean energy, so the Huang–Rhys factor is a lower bound. In our one test, HSE06 put the emission of C in GaN 0.6 eV too low.", "The level (0/−1) lies so near the conduction-band bottom that the charge −1 may not be stable. HSE06 often makes so wide a gap too narrow, by a few tenths of an eV or, in the widest, by over 2 eV, so levels may lie further from one edge or both than is given, and one just inside the true gap may be missed.", "The remaining notes are on the crystal's structure and ground state.", "Only estimates put some other structures of this formula higher, so one may still be lower. They rest partly on a stored DFT result in our DFT code's r²SCAN+rVV10, shifted by a fit to the scale of our DFT code's r²SCAN, and partly on a structure that a learned potential relaxed, and DFT didn't."]}, "run_times": {"this_property": ["Our DFT code, r²SCAN single point (40 atoms, 3×3×3 k-mesh): 17 s on 4 vCPUs (AMD EPYC).", "Our DFT code, HSE06 single point with band energies (40 atoms, 3×3×3 k-mesh, bands at 3 k-points): 3.6 min on 32 vCPUs (AMD EPYC).", "Our DFT code, r²SCAN single point with band energies (40 atoms, 32 k-points, bands at 4 k-points): 18 s on 4 vCPUs (AMD EPYC).", "Our DFT code, r²SCAN DFPT Γ-point phonons, permittivity and Born charges with their ground state (40 atoms, 3×3×3 k-mesh, further k-points of its own for the field's response): 3.4 min on 16 vCPUs (AMD EPYC).", "pydefect, finite-size charge corrections, 24 runs: 2 to 4 s each on 4 vCPUs, summing to 63 s.", "Its runs, timed or not, include those on the perfect crystal, and the semilocal search for the defect's structures."]}}